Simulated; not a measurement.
{"formula": "RbZn2(HPO4)(PO4)", "space_group": "P-1", "property": "point defect", "of": {"defect": "C on O's site", "site": ["O", "2i", 0.4285, 0.6951, 0.5493]}, "method": {"name": "HSE06 supercell at one k-point, with the atoms held where r²SCAN left them after a search in PBEsol, and corrected for its size", "program": "VASP 6.6.1, with our DFT code for the band gap and the permittivities, and pydefect 0.10.1 for the correction"}, "notes": ["Only the nearest neighbours are listed, so longer bonds may be left out.", "The remaining notes are on the crystal's structure and ground state.", "The gap in r²SCAN is typically 20 to 30% too narrow, by our tests."], "caution": "Some of these results are doubtful; see the notes after them.", "values": {"host_band_gap_eV": 5.96, "stable_charges": [2, 1, 0, -1, -2], "transition_levels": [{"charges": "+2/+1", "above_valence_band_eV": 1.15, "below_conduction_band_eV": 4.81}, {"charges": "+1/0", "above_valence_band_eV": 3.23, "below_conduction_band_eV": 2.73}, {"charges": "0/-1", "above_valence_band_eV": 4.08, "below_conduction_band_eV": 1.88}, {"charges": "-1/-2", "above_valence_band_eV": 4.71, "below_conduction_band_eV": 1.25}]}, "structure": {"cell": {"a": 5.237, "b": 8.87, "c": 9.76, "alpha": 75.36, "beta": 77.3, "gamma": 73.74}, "sites": [["Rb", "2i", 0.2079, 0.2064, 0.3213], ["Zn", "2i", 0.1144, 0.1166, 0.7734], ["Zn", "2i", 0.3094, 0.3887, 0.8883], ["H", "2i", 0.44, 0.5797, 0.5963], ["P", "2i", 0.17, 0.7443, 0.9506], ["P", "2i", 0.3876, 0.7471, 0.3862], ["O", "2i", 0.0282, 0.2686, 0.9021], ["O", "2i", 0.0706, 0.9046, 0.8528], ["O", "2i", 0.0849, 0.7971, 0.3863], ["O", "2i", 0.1475, 0.6116, 0.8823], ["O", "2i", 0.4285, 0.6951, 0.5493], ["O", "2i", 0.4557, 0.7265, 0.9757], ["O", "2i", 0.4732, 0.3983, 0.6844], ["O", "2i", 0.4834, 0.1119, 0.6801]], "relaxed_in": "r²SCAN", "starting_structure": "a measured one from the Crystallography Open Database"}, "ground_state": {"method": "r²SCAN", "program": "our DFT code", "energy_above_hull_meV_per_atom": 0, "magnetic_order": "none"}, "notes_on_the_results": {"notes": ["Charges from +2 to −2 were calculated, in a supercell of 84 atoms whose images lie 11.4 Å apart. There, at one mean-value k-point, away from Γ, VASP relaxed 19 defect structures with PBEsol, and then, with r²SCAN, the best at each charge that the defect held. A relaxation stops, often at its first step in the second functional, once it is predicted to gain under 4 meV more in the first or 8 meV in the second, and that gain is counted. One that runs out of steps may have up to 50 meV left. The size correction (after Kumagai and Oba) uses a static permittivity of 5.0 to 5.9 by axis. Of two sites it is on the one that is lowest at a charge of −2, by 0.48 eV in PBEsol. Its other charges were started only there, and on another site its levels may differ. Of the eight sites that O has, only three were calculated.", "VASP then ran HSE06 on five of the defect's structures and on the perfect cell, with the atoms held. Those are the states that were stable in r²SCAN or might become so, and the hybrid hasn't tested any other charge. The valence-band top is the perfect cell's highest level, moved by r²SCAN's step from its k-point to the true top, and the gap of 6.0 eV is HSE06's by our DFT code.", "As the Fermi level rises through the gap, the defect's charge goes from +2 to +1, then 0, then −1, then −2. (+2/+1) lies 1.15 eV above the valence-band top and 4.81 eV below the conduction-band bottom. (+1/0) lies 3.23 eV above the valence-band top and 2.73 eV below the conduction-band bottom. (0/−1) lies 4.08 eV above the valence-band top and 1.88 eV below the conduction-band bottom. (−1/−2) lies 4.71 eV above the valence-band top and 1.25 eV below the conduction-band bottom.", "Counting from the valence-band top, the study from r²SCAN's energies, in the same gap, has (+2/+1) at 0.96 eV; (+1/0) at 3.22 eV; (0/−1) at 3.77 eV; (−1/−2) at 4.76 eV.", "At a charge of −2, it has 1 H at 1.09 Å and 1 P at 1.67 Å, where O had 1 H at 1.00 Å and 1 P at 1.59 Å, and lies 1.5 Å off the site, and one O atom has moved 1.9 Å off its site. At a charge of −1, with one unpaired electron and 74% of the atoms' spin on one C, it has 1 H at 1.08 Å and 1 P at 1.73 Å, where O had 1 H at 1.00 Å and 1 P at 1.59 Å, and lies 1.6 Å off the site, and one O atom has moved 2.0 Å away from the defect's site. At a charge of 0, it has 1 H at 1.10 Å and 1 P at 1.76 Å, where O had 1 H at 1.00 Å and 1 P at 1.59 Å, and lies 0.8 Å off the site, and one H atom has moved 1.3 Å off its site. At a charge of +1, with one unpaired electron and 75% of the atoms' spin on one C, it has 1 H at 1.09 Å and 1 P at 1.80 Å, where O had 1 H at 1.00 Å and 1 P at 1.59 Å, and lies 0.9 Å off the site, and one H atom has moved 1.3 Å off its site. At a charge of +2, it has 1 H at 1.09 Å and 1 P at 1.76 Å, where O had 1 H at 1.00 Å and 1 P at 1.59 Å, and lies 0.9 Å off the site, and one O atom has moved 1.5 Å towards the defect's site.", "It didn't settle on every site, so a lower one may have been missed.", "In the study in r²SCAN, the last hole at a charge of +2 is bound hardly more deeply, if at all, than one that traps itself in the perfect crystal, which gains 0.84 eV with its self-interaction avoided. So it may belong or pass to the host, and that charge may not be stable. HSE06 often makes so wide a gap too narrow, by a few tenths of an eV or, in the widest, by over 2 eV, so levels may lie further from one edge or both than is given, and one just inside the true gap may be missed."], "on_the_method": {"known_error": "Only two deep acceptors' levels were checked, which were 0.06 and 0.13 eV deeper than measured."}}, "run_times": {"this_property": ["Our DFT code, r²SCAN single point (28 atoms, 24 k-points): 17 s on 4 vCPUs (AMD EPYC).", "Our DFT code, HSE06 single point with band energies (28 atoms, 18 k-points, bands at 1 k-point): 3.2 min on 16 vCPUs (AMD EPYC).", "Our DFT code, r²SCAN single point with band energies (28 atoms, 56 k-points, bands at 4 k-points): 9 s on 16 vCPUs (AMD EPYC).", "Our DFT code, r²SCAN DFPT Γ-point phonons, permittivity and Born charges with their ground state (28 atoms, 24 k-points, further k-points of its own for the field's response): 86 s on 16 vCPUs (AMD EPYC).", "pydefect, finite-size charge corrections, 24 runs: 2 to 3 s each on 4 vCPUs, summing to 60 s.", "Its runs, timed or not, include those on the perfect crystal, and the semilocal search for the defect's structures."]}}